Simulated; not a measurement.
{"material": "amorphous Si₃₀Te₇₀ oxide", "family": "optical oxide films and glasses", "design": {"base": "Te", "second": "Si", "second_percent": 30, "third": null, "third_percent": 0, "fourth": null, "fourth_percent": 0}, "nominal_atomic_percent": {"O": 66.67, "Si": 10.0, "Te": 23.33}, "method": "The learned potential PET-MAD-S 1.6 cooled 6 melts of about 100 atoms (starting temperature 3200 to 3800 K) at 70 to 84 K/ps, with its pressure corrected to DFT's, to 45% of their starting temperature, and then to 300 K in a few ps. r²SCAN+rVV10 then relaxed each glass's atoms and volume at 0 K. Springs kept the hot anions from pairing. So fast a quench leaves more disorder than a real glass has, and the composition may really crystallise or unmix. VASP then calculated the cells in r²SCAN+rVV10 at one k-point, without spin. A cell counts as relaxed if no force is over 0.15 eV/Å. A learned potential proposes how the ions follow a strain or a field, and directions in which it slides are pinned. That can leave one cell's modulus a fifth too high. The moduli are Voigt's averages, an upper bound. Neighbours are counted within 1.32 times the cation's usual distance to its three nearest anions, and their means are over the cations. The mean bond length averages each kind of bond's median. The formation energy is from the elements' crystals and molecules, whose runs had their own cutoff and k-meshes, with no correction. The electrons' responses are plain r²SCAN's. The spectrum is of independent electrons on a finer mesh, with the empty bands raised by HSE06's shift. Tauc's line is fitted where α is 30,000 to 200,000 per cm, and no gap is given where it ends well below the cells' lowest transitions. The index is at 633 nm, from ε∞ in a finite field, with that spectrum's dispersion.", "check_against_measurements": {"summary": "Against measurements on dense films and bulk glasses of oxides and oxynitrides, this method's mean error, and its root-mean-square error in a change, were: density 1% low and 5% (45 cases); Young's modulus 18% low and 21% (29 cases); index 1% high and 3% (34 cases); dielectric constant κ 3% low and 37% (76 cases); Tauc gap 13% low and 23% (31 cases, and 1 with no value). Over amorphous materials of all sorts, they were 1% high and 2% for 50 bond lengths, and 1% high and 13% for 53 coordination numbers. No formation energy or thermal conductivity was compared.", "properties": {"density": {"bar": "met", "least_change_taken_as_resolved": "12%"}, "Young's modulus": {"bar": "missed, with an error in a change of 21% (23% among films), against a bar of 11% and 64% for predicting no change", "least_change_taken_as_resolved": "26%"}, "refractive index": {"bar": "missed, with an error in a change of 4.1% among films, against a bar of 3.5% and 19% for predicting no change", "least_change_taken_as_resolved": "7%"}, "dielectric constant κ": {"bar": "missed, with an error in a change of 37% (45% among films), against a bar of 15% and 90% for predicting no change", "least_change_taken_as_resolved": "57%"}, "Tauc gap": {"bar": "missed, with an error in a change of 23%, against a bar of 9% and 39% for predicting no change", "least_change_taken_as_resolved": "26%"}, "mean bond length": {"bar": "missed, with an error in a change of 2.7% among films, against a bar of 2% and 22% for predicting no change", "least_change_taken_as_resolved": "4%"}, "mean coordination number": {"bar": "missed, with an error in a change of 13% (15% among films), against a bar of 10% and 69% for predicting no change", "least_change_taken_as_resolved": "17%"}}}, "density_g_per_cm3": {"mean": 4.762, "standard_error": 0.014, "cells": 6}, "youngs_modulus_gpa": {"mean": 50.505, "standard_error": 2.409, "cells": 6}, "refractive_index": {"mean": 1.999, "standard_error": 0.012, "cells": 4}, "static_dielectric_constant": {"mean": 17.545, "standard_error": 2.533, "cells": 4}, "tauc_gap_ev": {"mean": 3.686, "standard_error": 0.132, "cells": 4}, "mean_coordination": {"mean": 4.085, "standard_error": 0.041, "cells": 6}, "mean_bond_length_angstrom": {"mean": 1.87, "standard_error": 0.003, "cells": 6}, "formation_energy_ev_per_atom": {"mean": -1.625, "standard_error": 0.004, "cells": 6}, "reuss_lower_bound_on_youngs_modulus_gpa": 43.855, "neighbours": {"O": {"Si": {"number": 0.605, "median_distance_angstrom": 1.628}, "Te": {"number": 1.438, "median_distance_angstrom": 1.972}}, "Si": {"O": {"number": 4.033, "median_distance_angstrom": 1.628}}, "Te": {"O": {"number": 4.107, "median_distance_angstrom": 1.972}}}, "spectrum": {"note": "Near and below the gap it includes the defect states that so fast a quench leaves.", "photon_energy_ev": [2.7, 3.2, 3.7, 4.2, 4.7, 5.2, 5.7, 6.2, 6.7], "epsilon_2": [0.0, 0.0, 0.085, 0.372, 1.199, 2.332, 3.419, 4.211, 4.328]}, "notes_on_the_results": {"remarks": ["HSE06's highest filled and lowest empty levels at Γ, which may be a defect's, lie 4.30, 3.73, 3.56, 3.50 eV apart in the cells. It puts the six levels on each side of the gap 0.89 eV further apart, on average, than r²SCAN does.", "Tauc's line is fitted to the cells' mean r²SCAN spectrum of independent electrons, raised by that much, where α is 30,000 to 200,000 cm⁻¹. α first reaches 10,000 cm⁻¹ at 3.90 eV and 100,000 cm⁻¹ at 4.65 eV.", "The cells' own indices are 1.999, 1.966, 2.017, 2.014, and those cells' mean density is 4.756 g/cm³."]}, "run_times": ["melt and quench on the learned potential PET-MAD-S 1.6 (with VASP's single points, to correct its pressure), 6 runs (99 to 102 atoms): 5,540 to 8,357 s each on 4 vCPUs (AMD EPYC).", "r²SCAN+rVV10 relaxation in VASP, 6 runs (99 to 102 atoms): 455 to 851 s each on 16 vCPUs (AMD EPYC).", "r²SCAN response to a field in VASP, 4 runs (99 to 102 atoms): 1,067 to 2,328 s each on 16 vCPUs (AMD EPYC, Intel Xeon).", "r²SCAN+rVV10 force constants in VASP, 4 runs (99 to 102 atoms): 450 to 661 s each on 16 vCPUs (AMD EPYC, Intel Xeon).", "r²SCAN+rVV10 elastic constants in VASP, 6 runs (99 to 102 atoms): 787 to 1,238 s each on 16 vCPUs (AMD EPYC, Intel Xeon).", "HSE06 levels in VASP, 4 runs (99 to 102 atoms): 152 to 298 s each on 16 vCPUs (AMD EPYC).", "r²SCAN optical spectrum in VASP, 4 runs (99 to 102 atoms): 433 to 935 s each on 16 vCPUs (AMD EPYC, Intel Xeon).", "r²SCAN response to a field in VASP (again, by damped steps, as the Born charges had missed their sum rule) (99 atoms): 2,824 s on 16 vCPUs (AMD EPYC)."]}